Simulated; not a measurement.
{"conductor": "RuAl (CsCl type)", "grain_boundary": "asymmetric 35.4° boundary (1 -4 1)/(-11 -4 5) (Σ27)", "guest": "Ru in place of Al", "series": ["Ru in place of Al at the asymmetric 35.4° boundary (1 -4 1)/(-11 -4 5) (Σ27) of RuAl (CsCl type)", "3.53 guests per nm² at the asymmetric 35.4° boundary (1 -4 1)/(-11 -4 5) (Σ27) of RuAl (CsCl type)"], "method_of_the_energies": "Plane-wave PAW DFT in our DFT code, at 0 K, without vibrations or spin–orbit coupling. The periodic cell has 262 atoms, and two boundaries about 16 Å apart, which an inversion makes alike. r²SCAN relaxed its atoms (to 0.015 eV/Å, on a coarser mesh, and without the program's test for saddles) and its third vector. The energies are single points on a mesh of 18 k-points in the whole zone, in a single layer along the normal, with a Gaussian smearing of 0.15 eV extrapolated to none, and with the search for lower electronic states on. Those in PBEsol and RPBE are on r²SCAN's structures, scaled evenly to each method's own bulk volume. The plane waves fade out smoothly around 450 eV in r²SCAN, 450 eV in PBEsol and 450 eV in RPBE. The segregation energy is the mean cost of moving a guest to the boundary from the perfect crystal, so a negative one favours the boundary. In the perfect crystal the guest is the same antisite, which needn't be the way in which the crystal takes up that excess. That cell is fixed, and has 144 sites and 70 k-points. Any of the host's formula units that are gained or lost count at the bulk's energy. The clean boundary has the same cutoffs and k-points.", "method_of_the_resistance": "Landauer transmission at zero bias between two semi-infinite perfect crystals, from plane-wave PAW DFT in our DFT code, in r²SCAN, PBEsol and LAK (the meta-GGA of Lebeda, Aschebrock and Kümmel), all on one structure. The junction's potential comes from a slab of 388 atoms, with about 15 Å or more of each crystal, k-points that span 38 Å or more, a Gaussian smearing of 0.1 eV and no search for lower electronic states. Each crystal's potential comes from a bulk run of its own. The plane waves fade out smoothly around 450 eV in r²SCAN, 360 eV in PBEsol and 570 eV in LAK. The conductance per area, G, is averaged over the electrons' energies at 300 K, with the atoms at rest, and is summed over 42 inequivalent k-points in r²SCAN, on a fixed mesh of 10×8. With G₁ and G₂ the perfect crystals' ballistic conductances, the specific resistance is 1/G − (1/G₁ + 1/G₂)/2, a formula that takes the arriving electrons' directions to be randomised. 1 fΩ m² is 10⁻¹⁵ Ω m². The junction is one boundary of the periodic cell, cut midway to the next on each side, and not relaxed again. The program's second, refined self-consistent run was left out.", "structure_found_by": "The clean boundary is the lowest that r²SCAN relaxed after a search on learned potentials. Each of its repeats was given 4 guests. 4 independent searches, and one more from their best, made 12,263 trials on the learned NEP89 and PET-MAD-XS, many with annealing, that varied the guests' places and the host's atoms. The learned PET-MAD ranked the best, and another learned potential annealed the lowest again. r²SCAN relaxed 16 candidates, and this is the lowest that ended soundly, as the relaxation's mesh ranked them. No larger repeat was tried, and the search kept the boundary to a layer about 10 Å thick. The host could rebuild, so the added resistance includes any change of the host's own form, and the segregation energy any gain that the clean boundary's search had missed. A guest here is one more Ru atom and one Al atom fewer, on no fixed site.", "tests": "For three lone O and C atoms at such boundaries in Ru and Cu, finer meshes at the boundary changed the segregation energy by at most 0.025 eV (2.5%). A finer sum over k-points, with 15 Å of each crystal in place of 11, changed the added resistance by at most 3% of itself. Thicker grains weren't tested with a guest. Without one, grains about 1.7 times as thick changed the resistance by 7% in MoSi2, by 4% in Cu and by under 2% in seven other conductors. On 15 ordered grain boundaries in 11 conductors, 25 Å of each crystal in the slab changed the resistance by at most 0.5%. As a second code, SIESTA with TBtrans repeated 21 of our smaller general boundaries and faults in PBEsol, on the same structures and by the same formula. Of those, 9 had guests, and all were drawn at random. Our DFT code's whole resistance differed from SIESTA's by a median 0.9%, and by at most 19%.", "lab_check": "We found no usable measurement of what a known amount of an impurity adds to a boundary's resistance. On elemental metals' clean boundaries this method missed its lab check, as in earlier studies, since real polycrystals resisted up to several times as much. These energies haven't been compared with measurements.", "geometry": {"chosen": "At random, from the boundaries with unlike planes on the two sides that fit a small periodic cell, are turned by over 15° and lie over 10° from a symmetric one, leaving out those near Σ3 to Σ11. It stands for a general boundary, but isn't a draw from a real film's.", "lower grain": {"plane": "(1 -4 1)", "along_x": "[-1 -1 -3]"}, "upper grain": {"plane": "(-11 -4 5)", "along_x": "[-1 -1 -3]"}, "disorientation_deg": 35.4, "that_smallest_equivalent_rotation's_axis_from_the_boundary's_normal_deg": 18, "sigma": 27, "largest_strain_of_either_grain_in_the_plane_percent": 0.0, "r²SCAN_lattice_constants_A": [2.983, 2.983, 2.983]}, "doubts": ["The added resistance includes any change of the host's own form, which wasn't told apart from the guests' effect.", "Some of these results are doubtful; see the notes after them."], "guests_per_nm2": 3.53, "Ru_atoms_beyond_the_formula's_per_nm2": 7.1, "segregation_energy_eV": {"r²SCAN": -0.52, "PBEsol": -0.83, "RPBE": -0.7}, "resistance": {"r²SCAN": {"specific_resistance_fOhm_m2": 1.77, "conductance_per_fOhm_m2": 0.3966, "perfect_crystal's_ballistic_conductance_per_fOhm_m2": {"lower grain": 1.31, "upper grain": 1.36}, "percent_of_channels_reflected": {"lower grain": 69.7, "upper grain": 70.8}, "percent_that_must_reflect_for_want_of_a_channel_at_the_same_wavevector_of_this_cell": {"lower grain": 2.0, "upper grain": 6.0}, "change_in_the_resistance_on_every_other_k_point_percent": 0.5}, "PBEsol": {"specific_resistance_fOhm_m2": 1.67, "conductance_per_fOhm_m2": 0.4131, "perfect_crystal's_ballistic_conductance_per_fOhm_m2": {"lower grain": 1.32, "upper grain": 1.36}, "percent_of_channels_reflected": {"lower grain": 68.7, "upper grain": 69.6}, "percent_that_must_reflect_for_want_of_a_channel_at_the_same_wavevector_of_this_cell": {"lower grain": 2.0, "upper grain": 5.0}, "change_in_the_resistance_on_every_other_k_point_percent": 0.7}, "LAK": {"specific_resistance_fOhm_m2": 1.89, "conductance_per_fOhm_m2": 0.3787, "perfect_crystal's_ballistic_conductance_per_fOhm_m2": {"lower grain": 1.3, "upper grain": 1.35}, "percent_of_channels_reflected": {"lower grain": 70.9, "upper grain": 71.9}, "percent_that_must_reflect_for_want_of_a_channel_at_the_same_wavevector_of_this_cell": {"lower grain": 2.0, "upper grain": 6.0}, "change_in_the_resistance_on_every_other_k_point_percent": 0.5}}, "its_range_across_methods_as_percent_of_their_mean": 12.0, "resistivity_that_one_such_boundary_across_a_line_every_10_nm_would_add_uOhm_cm": {"r²SCAN": 17.7, "PBEsol": 16.7, "LAK": 18.9}, "the_clean_boundary": {"r²SCAN_energy_J_m2": 1.78, "specific_resistance_fOhm_m2": {"r²SCAN": 1.66, "PBEsol": 1.56, "LAK": 1.77}}, "added_resistance": {"fOhm_m2": {"r²SCAN": 0.115, "PBEsol": 0.109, "LAK": 0.115}, "as_percent_of_the_clean": {"r²SCAN": 7.0, "PBEsol": 7.0, "LAK": 6.5}, "agreement": "Every method has the resistance rise.", "fOhm_m2_on_every_other_k_point": {"r²SCAN": 0.122, "PBEsol": 0.12, "LAK": 0.12}}, "the_boundary": {"about": "In r²SCAN, against the perfect crystal with as many atoms, so that the excess volume and the changes in pairs include the change of composition. An atom is disturbed if its dozen or so nearest neighbours lie, as a root mean square, over 0.26 Å from their places on either side, where one of the wrong element counts as missing. A guest's neighbours reach to 1.25 times its shortest bond to another element, allowing for the atoms' sizes.", "the_guest_in_the_bulk": {"sort": "in an atom's place", "neighbours_A": [["Ru", 2.59], ["Ru", 2.59], ["Ru", 2.59], ["Ru", 2.59], ["Ru", 2.59], ["Ru", 2.59], ["Ru", 2.6], ["Ru", 2.6], ["Al", 2.98], ["Al", 2.98], ["Al", 2.98], ["Al", 2.99], ["Al", 2.99], ["Al", 2.99]], "Voronoi_volume_A3": 13.4, "Bader_charge_e": 0.07}, "with_the_guests": {"repeat's_area_A2": 113.3, "excess_volume_A3_per_A2": 0.34, "disturbed_atoms_per_nm2": 48.6, "thickness_of_their_layer_A": 8.0, "change_in_pairs_within_2.78_A_per_nm2": {"Al–Al": 3.5, "Al–Ru": -53.0, "Ru–Ru": 32.7}, "shortest_distances_A": {"Al–Al": {"here": 2.58, "in_the_bulk": 2.98}, "Al–Ru": {"here": 2.33, "in_the_bulk": 2.58}, "Ru–Ru": {"here": 2.5, "in_the_bulk": 2.98}}, "roomiest_hole's_distance_to_its_atoms_A": {"here": 2.13, "in_the_bulk": 1.67}}, "clean": {"repeat's_area_A2": 113.3, "excess_volume_A3_per_A2": 0.39, "disturbed_atoms_per_nm2": 41.5, "thickness_of_their_layer_A": 7.6, "change_in_pairs_within_2.78_A_per_nm2": {"Al–Al": 8.8, "Al–Ru": -36.2, "Ru–Ru": 13.2}, "shortest_distances_A": {"Al–Al": {"here": 2.59, "in_the_bulk": 2.98}, "Al–Ru": {"here": 2.34, "in_the_bulk": 2.58}, "Ru–Ru": {"here": 2.5, "in_the_bulk": 2.98}}, "roomiest_hole's_distance_to_its_atoms_A": {"here": 2.19, "in_the_bulk": 1.67}}}, "structure": {"repeat_in_the_plane_A": [[9.8936, 0.0, 0.0], [-4.4971, 11.4477, 0.0]], "lower_crystal": {"fills_the_heights_below_A": -0.352, "vectors_A": [[1.7988, 3.8159, 0.0], [-8.0948, 3.8159, 0.0], [-2.6983, -1.06, 0.7031]], "atoms_A": [["Ru", 2.249, -1.06, 0.703], ["Al", 0.0, 0.0, 0.0]]}, "atoms_between_A": [["Ru", 6.763, 3.821, -0.016], ["Al", 1.813, 3.807, -0.015], ["Al", 0.0, 0.0, 0.0], ["Ru", 4.947, 0.0, 0.0], ["Al", 3.583, 7.641, 0.015], ["Ru", -1.366, 7.627, 0.016], ["Al", -0.884, 2.742, 0.683], ["Ru", 4.066, 2.752, 0.694], ["Al", 2.699, 10.386, 0.697], ["Ru", 5.84, 6.576, 0.709], ["Al", 0.884, 6.581, 0.715], ["Ru", -2.261, 10.39, 0.717], ["Al", 6.32, 1.678, 1.377], ["Ru", 1.365, 1.686, 1.405], ["Ru", 3.148, 5.519, 1.409], ["Al", -0.027, 9.327, 1.416], ["Al", -1.798, 5.531, 1.42], ["Ru", 4.939, 9.327, 1.421], ["Al", 5.418, 4.464, 2.088], ["Ru", 0.466, 4.458, 2.1], ["Ru", 8.566, 0.611, 2.112], ["Al", 3.588, 0.619, 2.117], ["Al", -2.719, 8.284, 2.134], ["Ru", 2.224, 8.268, 2.133], ["Al", 2.715, 3.366, 2.774], ["Ru", 7.682, 3.388, 2.784], ["Ru", 1.356, 10.981, 2.815], ["Al", -3.59, 11.022, 2.823], ["Al", 4.484, 7.243, 2.833], ["Ru", -0.46, 7.235, 2.859], ["Al", 0.014, 2.306, 3.462], ["Ru", 4.971, 2.308, 3.464], ["Al", 3.581, 9.953, 3.514], ["Al", 1.751, 6.173, 3.545], ["Ru", 6.744, 6.199, 3.553], ["Ru", -1.371, 9.956, 3.555], ["Al", 7.187, 1.235, 4.109], ["Ru", 4.037, 5.12, 4.175], ["Al", -0.9, 5.133, 4.179], ["Ru", 5.796, 8.953, 4.281], ["Al", 0.836, 8.919, 4.297], ["Ru", 2.183, 1.262, 4.311], ["Al", 6.31, 4.054, 4.756], ["Al", 4.502, 0.19, 4.817], ["Ru", 1.36, 3.968, 4.857], ["Ru", 3.051, 7.885, 4.952], ["Al", -1.871, 7.907, 4.99], ["Ru", 9.391, 0.236, 5.02], ["Al", 3.655, 2.979, 5.431], ["Ru", 8.465, 2.89, 5.558], ["Al", -2.724, 10.599, 5.633], ["Al", 5.314, 6.868, 5.651], ["Ru", 2.263, 10.712, 5.742], ["Ru", 0.33, 6.82, 5.782], ["Al", 2.655, 5.746, 6.203], ["Ru", 5.92, 1.901, 6.288], ["Al", 4.349, 9.495, 6.348], ["Ru", 7.543, 5.738, 6.413], ["Ru", -0.492, 9.669, 6.482], ["Ru", 0.77, 1.826, 6.62], ["Al", -0.008, 4.513, 6.696], ["Ru", 5.106, 4.608, 6.848], ["Ru", 3.277, 0.945, 6.94], ["Al", 1.763, 8.596, 7.062], ["Ru", 8.277, 0.98, 7.206], ["Ru", 6.496, 8.573, 7.219], ["Ru", 2.438, 3.535, 7.519], ["Ru", 7.245, 3.587, 7.762], ["Al", -1.295, 7.665, 7.782], ["Ru", 3.844, 7.344, 7.791], ["Ru", 0.919, 11.304, 7.834], ["Ru", -4.053, 10.977, 7.924], ["Ru", 4.667, 2.527, 8.411], ["Ru", -0.713, 5.533, 8.681], ["Ru", 3.296, 10.207, 8.747], ["Ru", 6.5, 6.123, 8.866], ["Al", 4.096, 5.167, 8.871], ["Al", 0.337, 3.289, 8.94], ["Al", -1.27, 10.457, 9.026], ["Ru", 1.997, 1.391, 9.037], ["Al", 6.813, 1.368, 9.216], ["Ru", 0.488, 8.377, 9.234], ["Al", 5.137, 8.428, 9.471], ["Al", 1.575, 6.054, 9.691], ["Ru", 9.113, 1.438, 10.012], ["Al", 7.785, 3.873, 10.136], ["Ru", 2.706, 3.744, 10.17], ["Ru", -2.478, 8.674, 10.322], ["Ru", 1.044, 10.921, 10.388], ["Al", -3.849, 10.889, 10.47], ["Al", 4.151, 1.574, 10.523], ["Al", 2.467, 8.711, 10.687], ["Ru", 3.821, 6.536, 10.821], ["Al", -1.189, 6.57, 10.877], ["Ru", 0.162, 4.357, 11.176], ["Al", 5.051, 4.317, 11.222], ["Ru", 6.41, 2.166, 11.434], ["Al", 1.412, 2.062, 11.497], ["Ru", -1.663, 11.327, 11.556], ["Al", 3.264, 11.384, 11.583], ["Al", -0.285, 9.185, 11.718], ["Ru", 4.659, 9.225, 11.756], ["Al", 6.031, 7.065, 11.96], ["Ru", 1.066, 7.039, 11.991], ["Ru", 7.306, 4.87, 12.315], ["Al", 2.409, 4.915, 12.394], ["Al", 8.694, 2.629, 12.511], ["Ru", 3.703, 2.669, 12.656], ["Ru", 0.096, 0.418, 12.763], ["Al", 5.067, 0.432, 12.811], ["Al", -3.007, 9.681, 12.93], ["Ru", 1.937, 9.722, 12.974], ["Ru", -1.665, 7.547, 13.153], ["Al", 3.281, 7.538, 13.211], ["Al", -0.308, 5.38, 13.473], ["Ru", 4.656, 5.388, 13.487], ["Ru", 1.026, 3.162, 13.744], ["Al", 5.973, 3.181, 13.764], ["Al", 2.355, 0.914, 13.926], ["Ru", 7.321, 0.972, 13.94], ["Ru", -0.778, 10.189, 14.13], ["Al", 4.149, 10.203, 14.17], ["Al", 0.579, 8.025, 14.346], ["Ru", 5.527, 8.031, 14.359], ["Al", 6.892, 5.879, 14.666], ["Ru", 1.923, 5.872, 14.675], ["Ru", 8.236, 3.667, 14.865], ["Al", 3.283, 3.707, 14.935], ["Al", -0.333, 1.448, 15.11], ["Ru", 4.61, 1.467, 15.126], ["Ru", -3.483, 10.69, 15.308], ["Al", 1.474, 10.705, 15.314], ["Al", -2.131, 8.506, 15.548], ["Ru", 2.814, 8.512, 15.576]], "upper_crystal": {"fills_the_heights_above_A": 15.693, "vectors_A": [[-9.8936, 0.0, 0.0], [4.4971, -11.4477, 0.0], [-3.5977, -2.1906, 0.2344]], "atoms_A": [["Ru", 2.826, 8.527, 15.575], ["Al", 0.578, 8.032, 14.404]]}}, "notes_on_the_results": {"doubts": ["Moments lower the guest's cell of the bulk by 0.44 eV in r²SCAN (with up to 1.4 μB), 0.11 eV in PBEsol (with up to 1.2 μB) and 0.19 eV in RPBE (with up to 1.3 μB). Every method finds them, so they may well be real. The energy takes that state, unrelaxed, but the structure and the resistance are those of the higher state without spin."]}, "run_times": ["search for the boundary's low forms, on the learned potentials NEP89, PET-MAD-XS and PET-MAD, 5 runs: 6,251 to 6,290 s each on 32 vCPUs (AMD EPYC, Intel Xeon).", "anneals by molecular dynamics, and relaxations with a learned potential, and not DFT, 2 runs (262 to 266 atoms): 366 to 384 s each on one shared H100.", "r²SCAN relaxation of a form of the boundary, in our DFT code, 16 runs (262 to 266 atoms): 203 to 731 s each on 16 vCPUs (AMD EPYC, AMD EPYC 9R45, Intel Xeon, Intel Xeon 6975P-C, Intel Xeon Platinum 8488C).", "r²SCAN relaxation of the guest in the perfect crystal, in our DFT code (144 atoms): 10 s on one H200.", "r²SCAN single point of the perfect supercell, in our DFT code, 2 runs (144 atoms): 6 to 78 s each on one H200.", "r²SCAN single point of the guest in the perfect crystal, in our DFT code (144 atoms): 65 s on one H200.", "PBEsol relaxation of the bulk, in our DFT code (2 atoms): 6 s on 16 vCPUs (AMD EPYC).", "PBEsol single point of the guest in the perfect crystal, in our DFT code (144 atoms): 39 s on one H200.", "PBEsol single point of the perfect supercell, in our DFT code (144 atoms): 38 s on one H200.", "RPBE relaxation of the bulk, in our DFT code (2 atoms): 6 s on 16 vCPUs (AMD EPYC).", "RPBE single point of the guest in the perfect crystal, in our DFT code (144 atoms): 42 s on one H200.", "RPBE single point of the perfect supercell, in our DFT code (144 atoms): 51 s on one H200.", "r²SCAN single point of the bicrystal with its guests, in our DFT code (262 atoms): 123 s on one H100.", "r²SCAN single points of the grains' perfect crystals, in our DFT code (2 atoms): 16 s on one H200.", "PBEsol single point of the bicrystal with its guests, in our DFT code (262 atoms): 57 s on one H100.", "PBEsol single points of the grains' perfect crystals, in our DFT code (2 atoms): 19 s on one H200.", "RPBE single point of the bicrystal with its guests, in our DFT code (262 atoms): 82 s on one H100.", "RPBE single points of the grains' perfect crystals, in our DFT code (2 atoms): 11 s on one H200.", "r²SCAN single point of the bicrystal, in our DFT code (262 atoms): 112 s on one H200.", "PBEsol single point of the bicrystal, in our DFT code (262 atoms): 50 s on one H200.", "RPBE single point of the bicrystal, in our DFT code (262 atoms): 58 s on one H200.", "r²SCAN transmission in our DFT code, 2 runs (388 atoms): 227 to 249 s each on one H100.", "PBEsol transmission in our DFT code, 2 runs (388 atoms): 204 to 205 s each on one H100.", "LAK transmission in our DFT code, 2 runs (388 atoms): 301 to 302 s each on one H100."]}